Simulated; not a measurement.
{"material": "amorphous Nb₀.₇Si₀.₃O₂.₃₅ on InAlAs₂", "family": "amorphous insulators on silicon, germanium and other cubic channels", "design": {"channel": "InAlAs2", "host": "Nb", "guest": "Si", "share": 0.3, "nitrogen": 0}, "what": "one periodic stack of amorphous Nb₀.₇Si₀.₃O₂.₃₅ and InAlAs₂(001), with two interfaces", "formula": "Al24In24Nb30As40O113Si13", "method": "A stack is periodic, with two abrupt interfaces on InAlAs₂(001), and has no native oxide, interlayer, hydrogen or fixed charge. Both of the channel's faces end in Al and In. The insulator has just enough extra anions to take the electrons of the faces' cut bonds. The channel is an unstrained, ordered cell of eight atoms, and not a random alloy. The insulator was melted and quenched between the faces by the learned potential PET-MAD, with every mass set to 25 u, under restraints that keep the channel whole, its back bonds free of anions, the anions apart and the film unpolarised. Then r²SCAN relaxed it for up to about eight steps at one k-point, with the channel's inner planes held, and lined up the two sides by the potentials at their atoms. The insulator's edges are medians over 6 cells of the glass alone, which PET-MAD quenched and r²SCAN relaxed. They are from PBE0 with 1/ε∞ of exact exchange, in one snapshot of PET-MAD's zero-point and 300 K vibrations. The channel's edges are HSE06's at r²SCAN's lattice, with the valence edge raised as spin–orbit coupling raises r²SCAN's. The code is our DFT code, but for the channel's lattice and spin–orbit shift and the glass's ε∞, which are VASP's.", "check_against_measurements": {"summary": "This method failed its check, against internal photoemission from one group on 12 channels and photoemission from seven groups on silicon. Between channels, a change in the insulator's conduction edge over the channel's valence edge was 0.68 eV off (root mean square), where 0.5 was allowed and predicting no change gives 0.70. A change of insulator was 0.69 eV off for electrons, against 0.64, and 0.87 for holes, against 0.92. Without silica, both were about twice as far off as predicting no change. Against internal photoemission, the conduction edges of insulators other than silica lay 0.5 eV too low on silicon, on average, and 0.5 eV too high on germanium. Barriers for holes were 0.7 eV too high on average, and Al₂O₃'s and HfO₂'s on silicon 0.9 to 2.3 eV too high. Nine of the alloy channels weren't compared, SiGe among them. The channel's gap, which the barrier for electrons subtracts, is unchecked, as are the density, the permittivity and the bonds.", "properties": {}}, "caveats": ["The potential feels no long-range field, and it sets where the ions near the interface end up, and so the interface's dipole. Melting eight pairs again in r²SCAN moved their mean barriers by up to 0.7 eV, and the standard errors leave that out.", "A stack has a gap if r²SCAN gives it over 0.3 eV at its one k-point. The others are averaged in, and the mean is unsound if they are the majority.", "By our own rule, a cell is partly crystallised if its cations' strongest Bragg peak is over half a perfect crystal's. Glassy ones have 0.15 to 0.4 of it, and some lie between.", "The hybrid's gaps of these glasses can miss those of real films by about 2 eV either way. Silica's is 9.9 eV against a measured 8.9 (Afanas'ev and Stesmans, 2000)."], "this_stack": {"electron_barrier_ev": 0.566, "hole_barrier_ev": 3.787, "r2scan_gap_at_one_k_point_ev": 1.362}, "mean_of_all_stacks": {"electron_barrier_ev": 0.411, "hole_barrier_ev": 3.941, "percent_with_a_gap": 90.0}, "partly_crystallised": false, "strongest_bragg_peak_of_the_cations": 0.163, "mean_atom_of_the_channel_faces": {"bonds_to_insulator_anions": 2.312, "bonds_to_insulator_cations": 0.062, "bonds_along_the_face": 0.0, "share_with_under_four_bonds": 0.062}, "largest_force_left_ev_angstrom": 0.065, "quench_ps": 13.8, "structure_from_learned_potential": {"lattice_angstrom": [[11.771, 0.0, 0.0], [0.0, 11.771, 0.0], [0.0, 0.0, 36.566]], "sites_fractional": [["Al", 0.0098, 0.0254, 0.3975], ["In", 0.2285, 0.2326, 0.3916], ["Al", 0.0195, 0.4914, 0.4355], ["In", 0.2158, 0.7152, 0.3954], ["Al", 0.5251, 0.0169, 0.3933], ["In", 0.7647, 0.2729, 0.4087], ["Al", 0.5073, 0.5485, 0.4035], ["In", 0.7413, 0.7238, 0.3972], ["As", 0.0971, 0.383, 0.3644], ["As", 0.3863, 0.1234, 0.358], ["As", 0.1001, 0.8714, 0.3607], ["As", 0.3821, 0.6304, 0.357], ["As", 0.6129, 0.3904, 0.3686], ["As", 0.8855, 0.1461, 0.3612], ["As", 0.6191, 0.8685, 0.3592], ["As", 0.8992, 0.6121, 0.365], ["Al", 0.0038, 0.2582, 0.3209], ["In", 0.2452, 0.9915, 0.3213], ["Al", 0.9887, 0.7436, 0.3214], ["In", 0.2429, 0.4909, 0.3222], ["Al", 0.5057, 0.2584, 0.323], ["In", 0.755, 0.0054, 0.3229], ["Al", 0.5, 0.7522, 0.3195], ["In", 0.7535, 0.503, 0.3237], ["As", 0.1142, 0.125, 0.2817], ["As", 0.3858, 0.375, 0.2817], ["As", 0.1142, 0.625, 0.2817], ["As", 0.3858, 0.875, 0.2817], ["As", 0.6142, 0.125, 0.2817], ["As", 0.8858, 0.375, 0.2817], ["As", 0.6142, 0.625, 0.2817], ["As", 0.8858, 0.875, 0.2817], ["Al", 0.0, 0.0, 0.2414], ["In", 0.25, 0.25, 0.2414], ["Al", 0.0, 0.5, 0.2414], ["In", 0.25, 0.75, 0.2414], ["Al", 0.5, 0.0, 0.2414], ["In", 0.75, 0.25, 0.2414], ["Al", 0.5, 0.5, 0.2414], ["In", 0.75, 0.75, 0.2414], ["As", 0.1142, 0.375, 0.2012], ["As", 0.3858, 0.125, 0.2012], ["As", 0.1142, 0.875, 0.2012], ["As", 0.3858, 0.625, 0.2012], ["As", 0.6142, 0.375, 0.2012], ["As", 0.8858, 0.125, 0.2012], ["As", 0.6142, 0.875, 0.2012], ["As", 0.8858, 0.625, 0.2012], ["Al", 0.0, 0.25, 0.161], ["In", 0.25, 0.0, 0.161], ["Al", 0.0, 0.75, 0.161], ["In", 0.25, 0.5, 0.161], ["Al", 0.5, 0.25, 0.161], ["In", 0.75, 0.0, 0.161], ["Al", 0.5, 0.75, 0.161], ["In", 0.75, 0.5, 0.161], ["As", 0.1142, 0.125, 0.1207], ["As", 0.3858, 0.375, 0.1207], ["As", 0.1142, 0.625, 0.1207], ["As", 0.3858, 0.875, 0.1207], ["As", 0.6142, 0.125, 0.1207], ["As", 0.8858, 0.375, 0.1207], ["As", 0.6142, 0.625, 0.1207], ["As", 0.8858, 0.875, 0.1207], ["Al", 0.0078, 0.9996, 0.0805], ["In", 0.2463, 0.2536, 0.0783], ["Al", 0.0006, 0.4933, 0.0803], ["In", 0.2494, 0.751, 0.0799], ["Al", 0.5028, 0.0001, 0.081], ["In", 0.7577, 0.2453, 0.0781], ["Al", 0.4907, 0.51, 0.0806], ["In", 0.7516, 0.7443, 0.0822], ["As", 0.0958, 0.3646, 0.0374], ["As", 0.3996, 0.1338, 0.041], ["As", 0.1115, 0.874, 0.0364], ["As", 0.3934, 0.6429, 0.0378], ["As", 0.611, 0.3846, 0.0431], ["As", 0.92, 0.1345, 0.0391], ["As", 0.6085, 0.8609, 0.0433], ["As", 0.8827, 0.6196, 0.0409], ["Al", 0.9958, 0.2679, 0.9688], ["In", 0.285, 0.9823, 0.0058], ["Al", 0.9813, 0.745, 0.9978], ["In", 0.2184, 0.5333, 0.0149], ["Al", 0.4908, 0.2833, 0.9988], ["In", 0.7741, 0.9844, 0.0234], ["Al", 0.5264, 0.7819, 0.983], ["In", 0.7232, 0.5241, 0.001], ["O", 0.5819, 0.852, 0.6498], ["O", 0.963, 0.7739, 0.5804], ["O", 0.384, 0.1584, 0.5701], ["O", 0.7587, 0.0274, 0.6311], ["Nb", 0.386, 0.9554, 0.7226], ["Nb", 0.6854, 0.8513, 0.8348], ["Si", 0.1815, 0.0865, 0.9326], ["O", 0.0239, 0.4102, 0.9553], ["Nb", 0.0674, 0.8551, 0.8983], ["O", 0.1618, 0.5614, 0.4241], ["O", 0.0752, 0.0029, 0.4835], ["O", 0.0831, 0.6451, 0.9814], ["O", 0.4199, 0.893, 0.9805], ["O", 0.3653, 0.8811, 0.7737], ["O", 0.5484, 0.9163, 0.7372], ["O", 0.9622, 0.8155, 0.475], ["O", 0.1163, 0.9392, 0.8557], ["O", 0.0993, 0.6172, 0.5463], ["O", 0.1521, 0.1462, 0.8203], ["O", 0.0367, 0.9427, 0.6926], ["O", 0.1192, 0.7154, 0.9088], ["O", 0.1177, 0.1066, 0.4205], ["Nb", 0.7209, 0.87, 0.6381], ["Nb", 0.7733, 0.8691, 0.9324], ["O", 0.9107, 0.9663, 0.4265], ["O", 0.0998, 0.2143, 0.7094], ["Nb", 0.2477, 0.1235, 0.6087], ["O", 0.21, 0.4362, 0.5766], ["O", 0.2417, 0.51, 0.9567], ["Nb", 0.893, 0.9035, 0.7148], ["O", 0.5564, 0.9622, 0.8129], ["O", 0.3641, 0.1773, 0.6403], ["Si", 0.1936, 0.0541, 0.8505], ["O", 0.1292, 0.3325, 0.7801], ["O", 0.4636, 0.4802, 0.9406], ["O", 0.611, 0.6523, 0.9829], ["O", 0.4866, 0.9897, 0.4391], ["O", 0.7403, 0.7914, 0.5934], ["O", 0.2778, 0.3203, 0.4391], ["O", 0.9177, 0.807, 0.7485], ["O", 0.2783, 0.8868, 0.5111], ["Nb", 0.4887, 0.062, 0.5528], ["O", 0.5961, 0.648, 0.424], ["Si", 0.7974, 0.5842, 0.9131], ["O", 0.1041, 0.1752, 0.955], ["O", 0.8649, 0.6712, 0.5178], ["O", 0.9242, 0.3647, 0.4409], ["O", 0.4176, 0.9227, 0.5634], ["O", 0.456, 0.0213, 0.6801], ["O", 0.9244, 0.6008, 0.9283], ["O", 0.5389, 0.7668, 0.8324], ["Nb", 0.812, 0.7966, 0.5466], ["O", 0.8499, 0.2432, 0.9597], ["O", 0.6872, 0.2367, 0.4607], ["Nb", 0.4312, 0.6353, 0.8468], ["O", 0.5496, 0.595, 0.8791], ["O", 0.7204, 0.5239, 0.8041], ["O", 0.3086, 0.0577, 0.9491], ["Nb", 0.9176, 0.975, 0.4777], ["O", 0.4634, 0.5534, 0.8049], ["O", 0.8718, 0.8171, 0.9726], ["O", 0.027, 0.3648, 0.5371], ["O", 0.215, 0.3474, 0.8438], ["O", 0.1243, 0.4849, 0.8916], ["O", 0.3403, 0.2475, 0.7932], ["Si", 0.2799, 0.8999, 0.5549], ["Nb", 0.6268, 0.0951, 0.4611], ["O", 0.3486, 0.0912, 0.7401], ["O", 0.2862, 0.4907, 0.5046], ["Nb", 0.4312, 0.2493, 0.748], ["O", 0.2578, 0.8913, 0.6972], ["O", 0.5369, 0.3653, 0.7595], ["O", 0.2311, 0.7875, 0.5742], ["Nb", 0.3592, 0.9124, 0.4663], ["Nb", 0.4712, 0.9748, 0.9341], ["O", 0.6137, 0.8756, 0.9515], ["O", 0.3018, 0.3556, 0.9102], ["O", 0.5922, 0.2852, 0.963], ["Si", 0.2416, 0.428, 0.8776], ["O", 0.3624, 0.3373, 0.9825], ["O", 0.5724, 0.0923, 0.9284], ["Nb", 0.4095, 0.8918, 0.8215], ["Nb", 0.2677, 0.4656, 0.4539], ["O", 0.0262, 0.4552, 0.7321], ["O", 0.1579, 0.2453, 0.6084], ["O", 0.7201, 0.5036, 0.9402], ["O", 0.5736, 0.3505, 0.8395], ["O", 0.864, 0.9329, 0.5292], ["O", 0.5789, 0.5804, 0.4997], ["O", 0.6354, 0.1056, 0.4076], ["Nb", 0.151, 0.3479, 0.7162], ["O", 0.3239, 0.5326, 0.8665], ["O", 0.8418, 0.2972, 0.5213], ["O", 0.4715, 0.7991, 0.4792], ["Si", 0.6886, 0.1322, 0.6133], ["Nb", 0.9681, 0.2913, 0.4869], ["O", 0.572, 0.1429, 0.7633], ["O", 0.7754, 0.0089, 0.7308], ["O", 0.4426, 0.9193, 0.8905], ["Si", 0.1503, 0.9149, 0.669], ["O", 0.3181, 0.0136, 0.8375], ["O", 0.1859, 0.0251, 0.6445], ["O", 0.1226, 0.8104, 0.6408], ["Nb", 0.6457, 0.0073, 0.7637], ["O", 0.9666, 0.3744, 0.6095], ["O", 0.2823, 0.8323, 0.4334], ["Si", 0.1537, 0.1013, 0.4655], ["O", 0.94, 0.6016, 0.4512], ["Nb", 0.984, 0.4239, 0.7802], ["O", 0.7567, 0.9415, 0.7999], ["Nb", 0.0741, 0.548, 0.937], ["O", 0.7219, 0.7005, 0.9163], ["Si", 0.8887, 0.7009, 0.4745], ["O", 0.7088, 0.9055, 0.8804], ["O", 0.8086, 0.5387, 0.8715], ["O", 0.2851, 0.0645, 0.4651], ["O", 0.4029, 0.5203, 0.4357], ["O", 0.1662, 0.406, 0.6667], ["Si", 0.475, 0.1494, 0.6646], ["O", 0.1197, 0.2193, 0.4849], ["O", 0.8169, 0.821, 0.6772], ["Nb", 0.583, 0.4394, 0.8029], ["O", 0.9666, 0.1481, 0.5679], ["Nb", 0.6047, 0.7074, 0.4791], ["O", 0.9363, 0.5493, 0.8113], ["O", 0.6267, 0.0745, 0.5773], ["O", 0.3295, 0.7592, 0.8405], ["O", 0.763, 0.2371, 0.5994], ["Nb", 0.5606, 0.6022, 0.9318], ["O", 0.3077, 0.3391, 0.7291], ["O", 0.7396, 1.0, 0.4734], ["O", 0.5174, 0.085, 0.5034], ["Nb", 0.1143, 0.4153, 0.6184], ["O", 0.7827, 0.7204, 0.8304], ["O", 0.9136, 0.8476, 0.9002], ["O", 0.6749, 0.793, 0.5205], ["O", 0.2161, 0.0118, 0.5706], ["Nb", 0.8975, 0.275, 0.5701], ["O", 0.0914, 0.5786, 0.6192], ["O", 0.4629, 0.7166, 0.9401], ["Nb", 0.7023, 0.1729, 0.957], ["Si", 0.2138, 0.2648, 0.8087], ["O", 0.915, 0.1486, 0.474], ["O", 0.6717, 0.1188, 0.0015], ["Si", 0.3422, 0.4176, 0.9477], ["O", 0.4831, 0.2332, 0.699], ["O", 0.8739, 0.3304, 0.7792], ["Nb", 0.1434, 0.4798, 0.531], ["O", 0.5879, 0.1685, 0.6405], ["O", 0.7649, 0.7344, 0.4559], ["O", 0.1946, 0.1188, 0.8898], ["Si", 0.8146, 0.5861, 0.8297], ["Nb", 0.0975, 0.7232, 0.5964], ["O", 0.7857, 0.021, 0.9423], ["O", 0.0931, 0.4414, 0.4764], ["O", 0.1169, 0.9602, 0.934]]}, "structure_after_r2scan": {"lattice_angstrom": [[11.771, 0.0, 0.0], [0.0, 11.771, 0.0], [0.0, 0.0, 36.566]], "sites_fractional": [["Al", 0.012, 0.0205, 0.3994], ["In", 0.2297, 0.2298, 0.3923], ["Al", 0.0488, 0.4842, 0.445], ["In", 0.2168, 0.7022, 0.3982], ["Al", 0.522, 0.008, 0.3955], ["In", 0.7396, 0.2455, 0.4024], ["Al", 0.5107, 0.5445, 0.4035], ["In", 0.7453, 0.7214, 0.397], ["As", 0.0975, 0.3797, 0.3656], ["As", 0.3868, 0.1188, 0.3595], ["As", 0.1022, 0.8635, 0.3634], ["As", 0.3823, 0.6266, 0.3581], ["As", 0.6082, 0.3862, 0.3666], ["As", 0.8888, 0.139, 0.3609], ["As", 0.6185, 0.8645, 0.3601], ["As", 0.9006, 0.6108, 0.3641], ["Al", 0.0046, 0.2574, 0.321], ["In", 0.2435, 0.9887, 0.3223], ["Al", 0.9882, 0.7432, 0.3214], ["In", 0.2418, 0.4885, 0.3227], ["Al", 0.5013, 0.2542, 0.3224], ["In", 0.7531, 0.0016, 0.3227], ["Al", 0.4983, 0.75, 0.3198], ["In", 0.7534, 0.5029, 0.3234], ["As", 0.1142, 0.125, 0.2817], ["As", 0.3858, 0.375, 0.2817], ["As", 0.1142, 0.625, 0.2817], ["As", 0.3858, 0.875, 0.2817], ["As", 0.6142, 0.125, 0.2817], ["As", 0.8858, 0.375, 0.2817], ["As", 0.6142, 0.625, 0.2817], ["As", 0.8858, 0.875, 0.2817], ["Al", 0.0, 0.0, 0.2414], ["In", 0.25, 0.25, 0.2414], ["Al", 0.0, 0.5, 0.2414], ["In", 0.25, 0.75, 0.2414], ["Al", 0.5, 0.0, 0.2414], ["In", 0.75, 0.25, 0.2414], ["Al", 0.5, 0.5, 0.2414], ["In", 0.75, 0.75, 0.2414], ["As", 0.1142, 0.375, 0.2012], ["As", 0.3858, 0.125, 0.2012], ["As", 0.1142, 0.875, 0.2012], ["As", 0.3858, 0.625, 0.2012], ["As", 0.6142, 0.375, 0.2012], ["As", 0.8858, 0.125, 0.2012], ["As", 0.6142, 0.875, 0.2012], ["As", 0.8858, 0.625, 0.2012], ["Al", 0.0, 0.25, 0.161], ["In", 0.25, 0.0, 0.161], ["Al", 0.0, 0.75, 0.161], ["In", 0.25, 0.5, 0.161], ["Al", 0.5, 0.25, 0.161], ["In", 0.75, 0.0, 0.161], ["Al", 0.5, 0.75, 0.161], ["In", 0.75, 0.5, 0.161], ["As", 0.1142, 0.125, 0.1207], ["As", 0.3858, 0.375, 0.1207], ["As", 0.1142, 0.625, 0.1207], ["As", 0.3858, 0.875, 0.1207], ["As", 0.6142, 0.125, 0.1207], ["As", 0.8858, 0.375, 0.1207], ["As", 0.6142, 0.625, 0.1207], ["As", 0.8858, 0.875, 0.1207], ["Al", 0.0071, 0.0005, 0.0794], ["In", 0.2476, 0.2528, 0.0793], ["Al", 0.0038, 0.4909, 0.0811], ["In", 0.249, 0.7512, 0.0801], ["Al", 0.5058, 0.9973, 0.0809], ["In", 0.7584, 0.2436, 0.0781], ["Al", 0.4922, 0.5086, 0.0807], ["In", 0.7509, 0.7458, 0.0823], ["As", 0.099, 0.3623, 0.0386], ["As", 0.3965, 0.1273, 0.0416], ["As", 0.1075, 0.8685, 0.0355], ["As", 0.3937, 0.6428, 0.0378], ["As", 0.6073, 0.3774, 0.0434], ["As", 0.9224, 0.1401, 0.037], ["As", 0.6135, 0.8625, 0.0417], ["As", 0.8806, 0.6138, 0.0426], ["Al", 0.9842, 0.2459, 0.9697], ["In", 0.2809, 0.9776, 0.0063], ["Al", 0.9796, 0.731, 0.9986], ["In", 0.2198, 0.5296, 0.0157], ["Al", 0.4864, 0.2726, 0.0002], ["In", 0.7798, 0.9842, 0.0181], ["Al", 0.5177, 0.7702, 0.9858], ["In", 0.7221, 0.5173, 0.0035], ["O", 0.5878, 0.8288, 0.6436], ["O", 0.9899, 0.7552, 0.5788], ["O", 0.3556, 0.1677, 0.5659], ["O", 0.7601, 0.0005, 0.6222], ["Nb", 0.3871, 0.9289, 0.7279], ["Nb", 0.6828, 0.8352, 0.8379], ["Si", 0.1731, 0.0681, 0.9328], ["O", 0.0171, 0.3905, 0.9578], ["Nb", 0.0599, 0.8365, 0.8984], ["O", 0.1853, 0.5429, 0.4281], ["O", 0.081, 0.9925, 0.484], ["O", 0.0783, 0.6299, 0.9814], ["O", 0.4146, 0.8845, 0.9813], ["O", 0.3696, 0.8608, 0.7784], ["O", 0.5537, 0.8895, 0.7424], ["O", 0.9631, 0.8117, 0.4743], ["O", 0.1064, 0.9197, 0.8553], ["O", 0.1438, 0.5973, 0.5522], ["O", 0.1416, 0.1265, 0.8205], ["O", 0.0406, 0.9227, 0.6954], ["O", 0.1085, 0.6961, 0.9083], ["O", 0.1226, 0.1004, 0.4219], ["Nb", 0.7291, 0.8461, 0.6349], ["Nb", 0.7673, 0.8508, 0.9346], ["O", 0.9098, 0.9757, 0.43], ["O", 0.0917, 0.2009, 0.7122], ["Nb", 0.2521, 0.1043, 0.612], ["O", 0.2376, 0.4161, 0.5865], ["O", 0.2359, 0.4961, 0.9573], ["Nb", 0.893, 0.8874, 0.7159], ["O", 0.5553, 0.9486, 0.8167], ["O", 0.3993, 0.121, 0.6334], ["Si", 0.1824, 0.0348, 0.8509], ["O", 0.1259, 0.3175, 0.7832], ["O", 0.458, 0.4679, 0.9437], ["O", 0.609, 0.6444, 0.9843], ["O", 0.4929, 0.9785, 0.442], ["O", 0.7659, 0.7551, 0.5941], ["O", 0.2911, 0.3085, 0.4404], ["O", 0.9125, 0.7887, 0.7494], ["O", 0.2873, 0.8759, 0.5146], ["Nb", 0.478, 0.0844, 0.5548], ["O", 0.6009, 0.6442, 0.4236], ["Si", 0.7888, 0.5668, 0.9149], ["O", 0.0945, 0.1555, 0.9552], ["O", 0.8899, 0.6527, 0.5165], ["O", 0.9604, 0.36, 0.4518], ["O", 0.4235, 0.9378, 0.5656], ["O", 0.4666, 0.9897, 0.6864], ["O", 0.9177, 0.5804, 0.9285], ["O", 0.5372, 0.7517, 0.8352], ["Nb", 0.8322, 0.7726, 0.5467], ["O", 0.8404, 0.227, 0.956], ["O", 0.6967, 0.2242, 0.46], ["Nb", 0.4258, 0.6185, 0.8482], ["O", 0.5389, 0.5826, 0.882], ["O", 0.7119, 0.5065, 0.8051], ["O", 0.3017, 0.0434, 0.9486], ["Nb", 0.9208, 0.9709, 0.4811], ["O", 0.4593, 0.545, 0.8042], ["O", 0.8671, 0.795, 0.9725], ["O", 0.0608, 0.3461, 0.5432], ["O", 0.2118, 0.322, 0.8469], ["O", 0.1202, 0.4631, 0.8935], ["O", 0.3345, 0.2244, 0.7951], ["Si", 0.2907, 0.8934, 0.5582], ["Nb", 0.6288, 0.087, 0.4641], ["O", 0.3436, 0.0664, 0.7427], ["O", 0.3233, 0.4481, 0.5112], ["Nb", 0.4224, 0.2257, 0.749], ["O", 0.2607, 0.8673, 0.7017], ["O", 0.5292, 0.3427, 0.7598], ["O", 0.2581, 0.778, 0.5792], ["Nb", 0.3665, 0.8967, 0.469], ["Nb", 0.4661, 0.958, 0.9343], ["O", 0.6024, 0.8579, 0.9507], ["O", 0.3019, 0.3403, 0.912], ["O", 0.5806, 0.2759, 0.9622], ["Si", 0.2381, 0.4083, 0.8792], ["O", 0.3558, 0.3251, 0.9849], ["O", 0.5655, 0.0764, 0.9301], ["Nb", 0.41, 0.8793, 0.8272], ["Nb", 0.2919, 0.4485, 0.4596], ["O", 0.0102, 0.4326, 0.7368], ["O", 0.1734, 0.232, 0.6201], ["O", 0.7116, 0.4904, 0.9428], ["O", 0.5547, 0.3433, 0.8396], ["O", 0.873, 0.916, 0.5321], ["O", 0.5865, 0.5637, 0.4987], ["O", 0.633, 0.0967, 0.409], ["Nb", 0.1421, 0.3332, 0.7216], ["O", 0.3176, 0.5122, 0.8651], ["O", 0.8608, 0.304, 0.531], ["O", 0.483, 0.7881, 0.4822], ["Si", 0.6941, 0.1211, 0.6172], ["Nb", 0.987, 0.2802, 0.4953], ["O", 0.5668, 0.1213, 0.7637], ["O", 0.7774, 0.9931, 0.7333], ["O", 0.4388, 0.9057, 0.8895], ["Si", 0.1565, 0.8965, 0.6726], ["O", 0.309, 0.9982, 0.8387], ["O", 0.1973, 0.0097, 0.6502], ["O", 0.1333, 0.7958, 0.6432], ["Nb", 0.6473, 0.9893, 0.7658], ["O", 0.9824, 0.3678, 0.6154], ["O", 0.2894, 0.8149, 0.4368], ["Si", 0.1619, 0.089, 0.4662], ["O", 0.9658, 0.6004, 0.4488], ["Nb", 0.9768, 0.4041, 0.7856], ["O", 0.7554, 0.9234, 0.8027], ["Nb", 0.067, 0.5268, 0.9387], ["O", 0.7167, 0.6857, 0.9174], ["Si", 0.9026, 0.6903, 0.4733], ["O", 0.7057, 0.8943, 0.883], ["O", 0.793, 0.518, 0.8734], ["O", 0.2921, 0.0486, 0.4661], ["O", 0.4207, 0.509, 0.4391], ["O", 0.1688, 0.4021, 0.6748], ["Si", 0.487, 0.1126, 0.6676], ["O", 0.1342, 0.2072, 0.4869], ["O", 0.8154, 0.8106, 0.6779], ["Nb", 0.5721, 0.4259, 0.8018], ["O", 0.9831, 0.142, 0.5744], ["Nb", 0.6144, 0.6918, 0.4794], ["O", 0.9281, 0.5317, 0.8151], ["O", 0.609, 0.1095, 0.5821], ["O", 0.3277, 0.7445, 0.8444], ["O", 0.7788, 0.2239, 0.6084], ["Nb", 0.5531, 0.5906, 0.935], ["O", 0.3004, 0.3188, 0.7329], ["O", 0.74, 0.9906, 0.4772], ["O", 0.5203, 0.0952, 0.5059], ["Nb", 0.1312, 0.4051, 0.6252], ["O", 0.7769, 0.7022, 0.8332], ["O", 0.9056, 0.837, 0.9016], ["O", 0.6945, 0.765, 0.5215], ["O", 0.2118, 0.9955, 0.5746], ["Nb", 0.9101, 0.2669, 0.5786], ["O", 0.1113, 0.567, 0.6233], ["O", 0.4513, 0.7007, 0.9438], ["Nb", 0.6905, 0.1647, 0.9575], ["Si", 0.2088, 0.2438, 0.811], ["O", 0.9203, 0.1402, 0.4863], ["O", 0.6677, 0.1235, 0.0038], ["Si", 0.3371, 0.4035, 0.9497], ["O", 0.4621, 0.2065, 0.6988], ["O", 0.8694, 0.3074, 0.7872], ["Nb", 0.1832, 0.4553, 0.5383], ["O", 0.6148, 0.1363, 0.6531], ["O", 0.7752, 0.7115, 0.4559], ["O", 0.1822, 0.101, 0.8898], ["Si", 0.804, 0.5668, 0.832], ["Nb", 0.1213, 0.708, 0.5978], ["O", 0.7755, 0.9991, 0.9515], ["O", 0.1275, 0.4479, 0.4852], ["O", 0.1126, 0.9395, 0.9341]]}, "definitions": "The barrier for holes is the channel's valence edge less the insulator's, and that for electrons is the insulator's conduction edge less the channel's. By our own rule, the glass's valence edge passes over one filled level for every 20 anions, which in oxides usually puts it 0.2 to 0.7 eV under the highest, and with nitrogen can put it further. Its conduction edge passes over up to as many empty levels that are spread over fewer than ten atoms.", "run_times": ["r²SCAN and HSE06 on the channel's crystal in our DFT code (8 atoms): 322 s on 16 vCPUs (Intel Xeon).", "melt, quench and vibrations of the glass with PET-MAD, 6 runs (104 atoms): 1,826 to 2,383 s each on 4 vCPUs (AMD EPYC, Intel Xeon).", "r²SCAN relaxation of the glass in our DFT code, 6 runs (104 atoms): 190 to 416 s each on 16 vCPUs (AMD EPYC).", "levels of the glass in our DFT code, once with HSE06 and twice with dielectric-dependent PBE0, 6 runs (104 atoms): 345 to 528 s each on 16 vCPUs (AMD EPYC).", "melt and quench of the insulator on the channel with PET-MAD, 10 runs (244 atoms): 637 to 1,493 s each on 16 vCPUs (AMD EPYC, Intel Xeon).", "r²SCAN relaxation of the stack in our DFT code, 10 runs (244 atoms): 249 to 1,093 s each on 16 vCPUs (AMD EPYC, Intel Xeon)."]}